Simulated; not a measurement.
{"material": "amorphous SiO₂/largely crystalline HfO₂ with an oxide layer of 75% Sn and 25% Nb", "family": "dipole layers between amorphous silica and largely crystalline hafnia", "design": {"dopant": "Sn", "codopant": "Nb", "share": 25}, "added_cations_1e14_per_cm2": {"Nb": 1.81, "Sn": 5.44}, "method": "Learned potentials made this structure. NEP89 quenched the two films, and PET-MAD relaxed them, and then, with every mass set to 25 u, melted the middle of the stack at 5000 K, held it at 3200 K for 4.5 ps, cooled it to 1400 K in 9 ps and then to 100 K, and relaxed it. r²SCAN at 500 eV (PAW, Γ point, dipole correction) then relaxed it for up to 12 steps, towards 0.12 eV/Å. Atoms tagged 0 stayed where the potentials put them, and those tagged 2 moved as one body. The undoped stacks' and crystalline oxides' values were calculated beforehand in the DFT code, with the same PAW files. A threshold shift is the vacuum step of a blank, which is the same stack with a layer of HfO₂, less this stack's.", "check_against_measurements": "This method missed its check: for six elements, differences between mean shifts were 0.32 V off, where 0.25 was allowed and predicting no change gives 0.44. That supports a large change's direction, and not its size. The other quantities are unchecked. No measured shift was compared for Nb. No measured shift was compared for Sn.", "limits": "There is no silicon channel, gate metal or fixed charge, and the layer was put at the interface by hand. The potentials have no explicit long-range electrostatics. PET-MAD's energies favour large dipoles more than r²SCAN's do, so it probably exaggerates differences between layers. The slab's free faces can set its gap. The melt's height is fixed by an assumed volume for each oxide, which the added thickness mostly repeats.", "note": "This is one small glass. Its step scatters from glass to glass by 0.6 to 1.2 V, depending on the layer, so only the mean of many is a prediction. A state's shares are as the DFT code divides it among the atoms, and another division would give other shares.", "zero_of_the_shifts": "The blank only adds HfO₂ to HfO₂, which should shift nothing, yet its vacuum step lies 0.26 ± 0.05 V from that of the stack with no layer, for an unknown cause. So the zero of these shifts is unsure by about that much, and those from the blank were mostly more negative than the measured ones. This layer's mean shift is negative from the blank and positive from the stack with no layer, so the calculation doesn't show which way it moves a threshold.", "threshold_shift_of_all_cells_V": {"mean": -0.129, "standard_error": 0.076, "cells": 112, "mean_from_the_stack_with_no_layer": 0.129}, "r2SCAN": {"vacuum_step_hafnia_less_silica_eV": -0.691, "slab_gap_eV": 1.715, "highest_filled_state_shares": {"O": 0.95, "Si": 0.0, "Hf": 0.05, "Sn": 0.0, "Nb": 0.0}, "lowest_empty_state_shares": {"O": 0.52, "Si": 0.06, "Hf": 0.0, "Sn": 0.41, "Nb": 0.0}, "threshold_shift_V": -0.986, "largest_force_left_eV_per_angstrom": 2.469, "dopants": {"Nb": {"effective_coordination_number": 4.26, "oxygen_bond_angstrom": 1.899, "share_of_its_oxygens_on_Si": 0.12, "share_of_its_oxygens_on_Hf": 0.5}, "Sn": {"effective_coordination_number": 4.84, "oxygen_bond_angstrom": 2.027, "share_of_its_oxygens_on_Si": 0.31, "share_of_its_oxygens_on_Hf": 0.62}}, "Si_O_Si_bridges": 41, "oxygens_on_one_Si": 14, "O_O_bonds": 0}, "structure_from_the_learned_potentials": {"cell_angstrom": [10.5, 10.5, 29.0], "elements": "O O O O Si O O Si Si Si O O Si O O O O Si Si O O O O O Si Si O Si O O O O O Si Si Si O Si Si Si Si O O O O O O Si O O O O O O O O O O Si Si Si O O Si O O Si O O O Si O O O Hf O O Hf O O O Hf O O Hf O Hf Hf O O O O Hf Hf Hf O O O Hf Hf O O O O O O O Hf Hf Hf Hf O O Hf Hf O O O O Hf O O Hf Hf O Hf O Hf O O O Hf O O O O O O Hf O O O O O O O O O O O O O Sn O O O Sn Sn Sn Sn Nb O O O O O Nb O Sn", "tags": "0100101111100111011011101001101010000000011100100110101000010000011011102121121212222122211211122112222222111111122211111211211212121212222212111111111111111111111111111", "positions_angstrom": [[6.782, 2.084, 7.261], [8.061, 8.714, 10.317], [2.41, 1.189, 8.058], [6.141, 0.869, 5.021], [1.572, 8.646, 10.535], [6.708, 7.78, 6.289], [9.441, 9.628, 12.335], [8.45, 10.054, 11.16], [9.933, 4.959, 9.504], [4.876, 8.536, 12.621], [0.855, 5.147, 10.253], [4.824, 8.987, 5.142], [7.979, 6.825, 6.708], [0.671, 3.689, 12.434], [4.55, 5.866, 9.972], [8.927, 6.116, 10.053], [10.348, 5.186, 7.943], [2.971, 2.003, 9.421], [9.054, 7.662, 9.595], [9.706, 1.882, 7.663], [1.729, 2.657, 10.272], [6.226, 8.812, 13.444], [9.292, 3.564, 9.983], [5.014, 4.557, 7.458], [5.157, 0.407, 10.994], [10.426, 5.354, 6.327], [1.465, 5.712, 5.876], [9.866, 4.721, 15.87], [2.117, 9.252, 9.118], [2.702, 5.34, 8.153], [0.53, 4.923, 14.754], [10.083, 3.88, 5.771], [9.518, 6.269, 16.378], [9.359, 0.531, 8.498], [7.016, 2.098, 5.648], [4.957, 0.007, 5.749], [5.346, 5.989, 5.199], [6.513, 0.741, 8.118], [1.21, 9.049, 7.781], [5.143, 7.518, 5.809], [9.977, 2.309, 6.117], [4.926, 9.263, 11.141], [7.172, 0.324, 11.777], [10.231, 4.144, 17.339], [9.336, 6.486, 5.832], [7.905, 10.429, 8.136], [3.692, 0.95, 10.385], [2.366, 6.455, 7.026], [0.948, 1.643, 5.782], [3.698, 9.178, 13.636], [6.033, 0.931, 9.648], [7.331, 5.355, 6.897], [0.054, 8.126, 10.092], [8.602, 1.874, 5.308], [3.911, 3.329, 9.239], [1.222, 7.476, 7.572], [6.362, 3.542, 5.248], [3.753, 7.246, 6.672], [2.174, 0.802, 6.462], [3.597, 6.274, 11.264], [5.979, 4.816, 6.178], [10.334, 9.829, 8.057], [5.356, 10.391, 7.347], [4.13, 4.898, 8.774], [1.809, 9.721, 6.434], [2.444, 7.319, 10.887], [1.593, 4.035, 11.139], [3.577, 0.885, 5.642], [9.295, 0.629, 10.146], [2.91, 4.84, 11.734], [9.783, 9.943, 13.902], [8.545, 7.534, 8.027], [7.643, 5.504, 22.152], [9.358, 1.757, 20.028], [2.392, 6.623, 22.449], [2.323, 5.478, 16.806], [9.417, 6.825, 20.314], [9.394, 1.371, 22.45], [2.446, 1.774, 20.466], [7.641, 8.03, 21.96], [4.555, 6.948, 12.372], [4.142, 4.039, 23.549], [4.133, 2.782, 21.966], [5.892, 7.995, 23.912], [2.391, 1.374, 22.45], [5.77, 9.309, 19.751], [5.894, 6.621, 22.444], [4.141, 9.288, 23.547], [2.394, 5.189, 23.979], [0.115, 9.213, 17.244], [2.338, 6.762, 20.336], [0.639, 8.029, 21.963], [7.625, 8.336, 19.768], [2.168, 5.344, 18.749], [4.13, 2.78, 19.785], [5.895, 5.187, 23.973], [0.64, 2.78, 21.968], [4.238, 1.621, 18.053], [9.646, 0.096, 18.157], [5.893, 1.372, 22.449], [9.393, 2.744, 23.921], [2.389, 7.996, 23.918], [5.892, 10.436, 23.975], [2.393, 10.438, 23.977], [4.141, 0.257, 22.157], [7.641, 2.779, 21.965], [5.94, 3.873, 20.123], [9.395, 5.691, 18.498], [7.456, 2.649, 19.665], [0.758, 2.629, 19.744], [2.419, 0.327, 13.284], [2.298, 9.274, 19.782], [0.955, 1.096, 18.336], [0.642, 9.285, 23.548], [7.643, 9.284, 23.546], [9.393, 10.434, 23.977], [0.431, 4.602, 19.678], [6.948, 1.986, 17.783], [2.83, 0.301, 15.537], [5.787, 0.157, 18.109], [2.31, 3.242, 18.484], [7.643, 0.255, 22.159], [0.58, 7.681, 16.164], [5.904, 5.49, 18.871], [9.391, 7.993, 23.915], [4.005, 8.253, 19.614], [8.606, 3.93, 15.249], [7.644, 4.038, 23.545], [4.152, 6.8, 18.21], [9.391, 5.187, 23.975], [7.879, 4.406, 18.804], [0.643, 4.036, 23.552], [4.174, 9.425, 17.82], [5.891, 2.747, 23.917], [5.352, 4.903, 16.962], [0.643, 0.253, 22.157], [0.644, 5.502, 22.159], [2.391, 2.746, 23.922], [9.394, 6.621, 22.446], [4.134, 8.032, 21.963], [5.073, 7.422, 15.601], [4.141, 5.506, 22.158], [7.587, 6.898, 18.408], [3.924, 4.741, 19.51], [5.852, 1.41, 20.169], [1.912, 2.861, 15.747], [9.564, 9.335, 19.877], [8.435, 0.144, 14.515], [10.275, 8.566, 14.593], [2.682, 2.312, 13.25], [9.365, 1.396, 16.745], [4.898, 0.864, 12.578], [2.465, 1.548, 17.12], [2.535, 7.818, 15.876], [0.681, 6.922, 18.285], [6.554, 2.126, 14.504], [4.056, 9.16, 15.781], [0.69, 8.14, 19.917], [6.481, 0.256, 13.851], [9.242, 2.806, 11.872], [4.06, 5.98, 16.167], [5.733, 10.355, 15.923], [5.872, 6.867, 20.36], [3.547, 4.916, 14.558], [7.697, 9.893, 18.297], [0.541, 0.481, 13.885], [2.08, 3.807, 14.216], [1.741, 9.73, 11.71], [7.853, 2.226, 15.92]]}, "structure_after_r2SCAN": {"cell_angstrom": [10.5, 10.5, 29.0], "elements": "O O O O Si O O Si Si Si O O Si O O O O Si Si O O O O O Si Si O Si O O O O O Si Si Si O Si Si Si Si O O O O O O Si O O O O O O O O O O Si Si Si O O Si O O Si O O O Si O O O Hf O O Hf O O O Hf O O Hf O Hf Hf O O O O Hf Hf Hf O O O Hf Hf O O O O O O O Hf Hf Hf Hf O O Hf Hf O O O O Hf O O Hf Hf O Hf O Hf O O O Hf O O O O O O Hf O O O O O O O O O O O O O Sn O O O Sn Sn Sn Sn Nb O O O O O Nb O Sn", "tags": "0100101111100111011011101001101010000000011100100110101000010000011011102121121212222122211211122112222222111111122211111211211212121212222212111111111111111111111111111", "positions_angstrom": [[6.782, 2.084, 7.261], [8.14, 8.998, 10.267], [2.41, 1.189, 8.058], [6.141, 0.869, 5.021], [1.565, 8.56, 10.499], [6.708, 7.78, 6.289], [9.516, 9.364, 12.308], [8.801, 10.219, 11.154], [9.775, 4.988, 9.538], [5.035, 8.533, 12.299], [0.646, 5.133, 10.376], [4.824, 8.987, 5.142], [7.979, 6.825, 6.708], [0.547, 3.194, 12.258], [4.523, 5.782, 10.026], [8.792, 6.194, 10.041], [10.348, 5.186, 7.943], [2.946, 2.053, 9.354], [9.001, 7.749, 9.593], [9.706, 1.882, 7.663], [1.647, 2.747, 10.013], [6.536, 8.909, 12.802], [9.008, 3.628, 10.168], [5.014, 4.557, 7.458], [5.05, 0.41, 10.809], [10.426, 5.354, 6.327], [1.465, 5.712, 5.876], [10.221, 4.424, 15.042], [2.124, 9.225, 9.117], [2.702, 5.34, 8.153], [1.058, 4.738, 14.208], [10.083, 3.88, 5.771], [9.773, 5.882, 15.597], [9.359, 0.531, 8.498], [7.016, 2.098, 5.648], [4.957, 0.007, 5.749], [5.346, 5.989, 5.199], [6.513, 0.741, 8.118], [1.21, 9.049, 7.781], [5.143, 7.518, 5.809], [9.977, 2.309, 6.117], [4.864, 9.273, 10.838], [8.177, 1.126, 12.013], [10.323, 3.658, 16.459], [9.336, 6.486, 5.832], [7.905, 10.429, 8.136], [3.612, 1.0, 10.358], [2.366, 6.455, 7.026], [0.948, 1.643, 5.782], [3.96, 9.214, 13.339], [6.106, 0.934, 9.662], [7.331, 5.355, 6.897], [0.034, 8.094, 10.062], [8.602, 1.874, 5.308], [3.946, 3.32, 9.223], [1.222, 7.476, 7.572], [6.362, 3.542, 5.248], [3.753, 7.246, 6.672], [2.174, 0.802, 6.462], [3.542, 6.189, 11.282], [5.979, 4.816, 6.178], [10.334, 9.829, 8.057], [5.356, 10.391, 7.347], [4.13, 4.898, 8.774], [1.809, 9.721, 6.434], [2.397, 7.208, 10.833], [1.445, 3.945, 11.098], [3.577, 0.885, 5.642], [9.635, 0.681, 10.098], [2.745, 4.772, 11.765], [9.929, 9.819, 13.832], [8.545, 7.534, 8.027], [7.99, 4.858, 21.641], [9.664, 1.138, 19.604], [2.738, 5.978, 21.937], [2.949, 4.773, 16.234], [9.776, 6.21, 19.723], [9.74, 0.726, 21.939], [2.814, 1.214, 19.972], [7.988, 7.385, 21.449], [4.608, 6.961, 12.222], [4.488, 3.394, 23.037], [4.48, 2.137, 21.454], [6.239, 7.35, 23.4], [2.738, 0.729, 21.939], [6.103, 8.734, 19.32], [6.241, 5.976, 21.932], [4.488, 8.643, 23.035], [2.741, 4.544, 23.467], [0.427, 8.619, 17.038], [2.658, 6.069, 19.756], [0.986, 7.384, 21.451], [7.953, 7.736, 19.289], [2.455, 4.711, 18.147], [4.48, 2.245, 19.326], [6.242, 4.542, 23.461], [0.987, 2.135, 21.456], [4.574, 1.147, 17.587], [9.917, -0.451, 17.856], [6.24, 0.727, 21.937], [9.74, 2.099, 23.409], [2.736, 7.351, 23.407], [6.239, 9.791, 23.464], [2.74, 9.793, 23.465], [4.488, -0.388, 21.645], [7.988, 2.134, 21.453], [6.28, 3.332, 19.691], [9.664, 5.147, 17.848], [7.798, 2.117, 19.258], [1.048, 2.023, 19.357], [2.379, 0.236, 13.245], [2.604, 8.603, 19.282], [1.29, 0.42, 18.077], [0.989, 8.64, 23.036], [7.99, 8.639, 23.034], [9.74, 9.789, 23.466], [0.613, 3.947, 18.96], [7.381, 1.405, 17.376], [2.809, -0.239, 15.27], [6.111, -0.353, 17.754], [2.518, 2.655, 18.03], [7.99, -0.39, 21.647], [0.902, 7.274, 15.717], [6.286, 4.915, 18.365], [9.738, 7.348, 23.403], [4.338, 7.676, 19.165], [9.202, 3.419, 14.163], [7.991, 3.393, 23.034], [4.688, 6.328, 17.655], [9.738, 4.542, 23.463], [8.24, 3.816, 18.311], [0.99, 3.391, 23.04], [4.494, 8.958, 17.408], [6.238, 2.102, 23.405], [6.042, 4.506, 16.366], [0.99, -0.392, 21.646], [0.991, 4.857, 21.647], [2.738, 2.101, 23.411], [9.741, 5.976, 21.934], [4.48, 7.387, 21.451], [5.432, 7.119, 15.036], [4.488, 4.86, 21.646], [7.94, 6.341, 17.859], [4.306, 4.154, 18.78], [6.188, 0.841, 19.656], [2.354, 2.329, 15.401], [9.857, 8.746, 19.506], [8.526, -0.119, 14.478], [10.634, 8.508, 14.387], [2.874, 2.136, 12.822], [9.891, 1.008, 16.499], [5.382, 0.916, 12.289], [2.717, 0.986, 16.836], [2.839, 7.309, 15.426], [1.028, 6.247, 17.645], [6.859, 2.054, 14.471], [4.242, 8.731, 15.415], [0.987, 7.505, 19.38], [6.583, 0.223, 13.766], [9.177, 2.742, 11.937], [4.676, 5.596, 15.775], [5.823, 10.05, 15.488], [6.26, 6.276, 19.853], [4.278, 4.425, 14.131], [7.999, 9.282, 17.789], [0.464, 0.587, 13.681], [2.676, 3.544, 14.1], [1.73, 9.61, 11.69], [8.437, 1.859, 15.626]]}, "run_times": ["melt and quench of 2 cells with the learned potential PET-MAD, 64 runs (169 atoms): 3,264 to 5,570 s each on 4 vCPUs (AMD EPYC, Intel Xeon).", "r²SCAN relaxation, 126 runs (169 atoms): 157 to 1,310 s each on 16 vCPUs (AMD EPYC, Intel Xeon).", "HSE06 single point, 3 runs (169 atoms): 434 to 859 s each on 16 vCPUs (AMD EPYC, Intel Xeon)."]}